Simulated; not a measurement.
{"series": "Competing phases: rutile TiO₂ with n times 1 Ga for Ti and 1 P for Ti, in the lowest arrangement found, stress-free", "what_changes": "the share", "about": "These values are gathered from the members' own records, and the series may have further members that aren't given here. A pair of members is compared in the methods that have both. The methods disagree on it if two put it in opposite orders, each by more than any stated margin, and it's otherwise too close to tell if one is within that margin. Signs are counted likewise. A percentage is null where the mean size is within the margin. Agreement between methods doesn't show that they're right.", "quantities": [{"quantity": "the anatase phase's energy over the rutile one's, in meV per formula unit", "methods_and_checks": [{"for": ["n = 0"], "about": "DFT in VASP at 0 K, in small ordered cells, from structures that the learned potential PET-MAD proposed. Each functional has its own relaxations, but for HSE06, which is on the r²SCAN+rVV10 structures. Of the checks against measurements that bear on such cells, r²SCAN+rVV10 passed none and missed 1, as the members' records say. Every method here puts undoped anatase, brookite and α-PbO₂-type TiO₂ below rutile, though all three are measured to lie above it."}, {"for": ["n = 1 in 16 formula units, Ti₁₄GaPO₃₂", "n = 1 in 8 formula units, Ti₆GaPO₁₆"], "about": "DFT in VASP at 0 K, in small ordered cells, from structures that the learned potential PET-MAD proposed. Each functional has its own relaxations, but for HSE06, which is on the r²SCAN+rVV10 structures. Of the checks against measurements that bear on such cells, r²SCAN+rVV10 passed none and missed 1, as the members' records say. A doped cell is one arrangement in one shape of cell, either of which can decide the sign of a change. Every method here puts undoped anatase, brookite and α-PbO₂-type TiO₂ below rutile, though all three are measured to lie above it."}], "members": [{"member": "n = 0", "r²SCAN+rVV10": -4.3, "PBEsol": -62.8, "LDA": -34.6, "HSE06": -91.3}, {"member": "n = 1 in 16 formula units, Ti₁₄GaPO₃₂", "r²SCAN+rVV10": -2.9, "PBEsol": -56.7, "LDA": -31.6, "HSE06": -82.2}, {"member": "n = 1 in 8 formula units, Ti₆GaPO₁₆", "r²SCAN+rVV10": -5.4, "PBEsol": -40.8, "LDA": 22.0, "HSE06": -111.8}], "agreement": {"margin": 1.5, "all methods": {"on_each_member's_sign": {"agree": 2, "disagree": 1}, "on_each_pair's_order": {"agree": 0, "disagree": 2, "too_close_to_tell": 1}}, "PBEsol against r²SCAN+rVV10": {"on_each_member's_sign": {"agree": 3, "disagree": 0}, "on_each_pair's_order": {"agree": 0, "disagree": 1, "too_close_to_tell": 2}, "mean_difference": -49.2, "mean_absolute_difference_as_percent_of_the_mean_size": 1172.2, "mean_absolute_difference_in_changes_between_members_as_percent_of_their_mean_size": 924.0}, "LDA against r²SCAN+rVV10": {"on_each_member's_sign": {"agree": 2, "disagree": 1}, "on_each_pair's_order": {"agree": 0, "disagree": 1, "too_close_to_tell": 2}, "mean_difference": -10.5, "mean_absolute_difference_as_percent_of_the_mean_size": 685.7, "mean_absolute_difference_in_changes_between_members_as_percent_of_their_mean_size": 2308.0}, "HSE06 against r²SCAN+rVV10": {"on_each_member's_sign": {"agree": 3, "disagree": 0}, "on_each_pair's_order": {"agree": 1, "disagree": 0, "too_close_to_tell": 2}, "mean_difference": -90.9, "mean_absolute_difference_as_percent_of_the_mean_size": 2164.3, "mean_absolute_difference_in_changes_between_members_as_percent_of_their_mean_size": 1084.0}}}, {"quantity": "the α-PbO₂-type phase's energy over the rutile one's, in meV per formula unit", "methods_and_checks": [{"for": ["n = 0"], "about": "DFT in VASP at 0 K, in small ordered cells, from structures that the learned potential PET-MAD proposed. Each functional has its own relaxations, but for HSE06, which is on the r²SCAN+rVV10 structures. Of the checks against measurements that bear on such cells, r²SCAN+rVV10 passed none and missed 1, as the members' records say. Every method here puts undoped anatase, brookite and α-PbO₂-type TiO₂ below rutile, though all three are measured to lie above it."}, {"for": ["n = 1 in 16 formula units, Ti₁₄GaPO₃₂", "n = 1 in 8 formula units, Ti₆GaPO₁₆"], "about": "DFT in VASP at 0 K, in small ordered cells, from structures that the learned potential PET-MAD proposed. Each functional has its own relaxations, but for HSE06, which is on the r²SCAN+rVV10 structures. Of the checks against measurements that bear on such cells, r²SCAN+rVV10 passed none and missed 1, as the members' records say. A doped cell is one arrangement in one shape of cell, either of which can decide the sign of a change. Every method here puts undoped anatase, brookite and α-PbO₂-type TiO₂ below rutile, though all three are measured to lie above it."}], "members": [{"member": "n = 0", "r²SCAN+rVV10": -26.6, "PBEsol": -22.4, "LDA": -28.5, "HSE06": -6.2}, {"member": "n = 1 in 16 formula units, Ti₁₄GaPO₃₂", "r²SCAN+rVV10": -11.6, "PBEsol": -15.3, "LDA": -43.6, "HSE06": 25.9}, {"member": "n = 1 in 8 formula units, Ti₆GaPO₁₆", "note": "The α-PbO₂-type cell ends in another form in r²SCAN+rVV10 than in PBEsol and the LDA, so their values are for different structures, in which some distances differ by about 1.3 Å or more, even at one volume. The α-PbO₂-type cell is partly rebuilt, since in r²SCAN+rVV10 its framework has 1 bond that the ideal phase lacks. ", "r²SCAN+rVV10": -24.0, "PBEsol": -2.5, "LDA": -22.7, "HSE06": -25.0}], "agreement": {"margin": 1.5, "all methods": {"on_each_member's_sign": {"agree": 2, "disagree": 1}, "on_each_pair's_order": {"agree": 0, "disagree": 3}}, "PBEsol against r²SCAN+rVV10": {"on_each_member's_sign": {"agree": 3, "disagree": 0}, "on_each_pair's_order": {"agree": 2, "disagree": 1}, "mean_difference": 7.33, "mean_absolute_difference_as_percent_of_the_mean_size": 47.3, "mean_absolute_difference_in_changes_between_members_as_percent_of_their_mean_size": 168.0}, "LDA against r²SCAN+rVV10": {"on_each_member's_sign": {"agree": 3, "disagree": 0}, "on_each_pair's_order": {"agree": 1, "disagree": 2}, "mean_difference": -10.9, "mean_absolute_difference_as_percent_of_the_mean_size": 56.6, "mean_absolute_difference_in_changes_between_members_as_percent_of_their_mean_size": 222.0}, "HSE06 against r²SCAN+rVV10": {"on_each_member's_sign": {"agree": 2, "disagree": 1}, "on_each_pair's_order": {"agree": 2, "disagree": 1}, "mean_difference": 19.0, "mean_absolute_difference_as_percent_of_the_mean_size": 94.7, "mean_absolute_difference_in_changes_between_members_as_percent_of_their_mean_size": 256.7}}}]}